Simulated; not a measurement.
{"formula": "K3Zn2F7", "space_group": "I4/mmm", "property": "large polarons", "method": {"name": "r²SCAN, by Fröhlich's model and Feynman's solution of it, from the band masses, the Born charges and the vibrations at Γ", "program": "dft", "known_error": "In our tests on six simple semiconductors and halides, the electrons' coupling lay within 20% of the value that follows from measurements in five (listed by Devreese, arXiv:cond-mat/0004497) and was half of it in CuCl (whose measured phonon we took from memory), and holes, edges of d or f bands and compounds of Pb, Bi or Po weren't tested."}, "notes": ["Masses are in electron masses, at the polar phonons' energy from each band edge, and α is the Fröhlich coupling. The model leaves out short-range forces, which can trap a carrier whatever its α.", "Here k is in the reciprocal vectors of the cell that is given.", "The remaining notes are on the crystal's structure and ground state.", "The gap of a halide in r²SCAN is typically 25 to 35% too narrow, by our tests."], "values": {"electron_frohlich_coupling": 4.22, "electron_polaron_binding_meV": 192, "electron_polaron_mass_m_e": 1.4, "hole_frohlich_coupling": 7.57, "hole_polaron_binding_meV": null, "hole_polaron_mass_m_e": null, "mean_longitudinal_polar_phonon_meV": 43}, "structure": {"cell": {"a": 4.05, "c": 21.085}, "sites": [["K", "2a", 0, 0, 0], ["K", "4e", 0, 0, 0.1844], ["Zn", "4e", 0, 0, 0.4035], ["F", "2b", 0, 0, 0.5], ["F", "4e", 0, 0, 0.3083], ["F", "8g", 0, 0.5, 0.0949]], "relaxed_in": "r²SCAN", "starting_structure": "a measured one from the Crystallography Open Database"}, "ground_state": {"method": "r²SCAN", "program": "dft", "energy_above_hull_meV_per_atom": 0, "magnetic_order": "none"}, "notes_on_the_results": {"notes": ["ε∞ is 2.16 and ε₀ is 7.47, and 1/ε∞ − 1/ε₀, as a mean over directions, is 0.327. The longitudinal polar modes that screen most lie between 36 and 60 meV.", "Electrons, at Γ: the conductivity mass is 0.51, and α uses ⟨√m⟩² = 0.51. Summed over the polar modes, α is 4.22, and with a mean phonon of 43 meV the length √(ħ/2mω) is 13.2 Å. The polaron is bound by 192 meV, and its mass is 1.4.", "Holes, at the zone-boundary point k = (0.5, 0.5, 0.5): the conductivity mass is 1.3, and α uses ⟨√m⟩² = 1.7, over 2 bands. Summed over the polar modes, α is 7.57, and with a mean phonon of 43 meV the length √(ħ/2mω) is 7.2 Å. The polaron is bound by 388 meV, and its mass is 230. With the band's anisotropy, the coupling is taken to add to the polaron's mass as α = 10.89 would in a round band. The bands' mixing, which is left out, would make the polaron heavier. By direction and band, the masses run from about 0.81 to 22 or more, so one mass stands for them only roughly. The polaron's binding and mass count as no value, since so strongly coupled a carrier may well trap itself and hop, which a large polaron's model doesn't describe."]}, "run_times": {"this_property": ["r²SCAN DFPT Γ-point phonons, permittivity and Born charges with their ground state (12 atoms, 64 k-points, further k-points of its own for the field's response): 53 s on 4 vCPUs (Intel Xeon 6975P-C).", "r²SCAN single point with band energies, 2 runs (12 atoms, 64 k-points, bands at 49 k-points): 11 s each on 4 vCPUs (AMD EPYC).", "Together these used 5.0 vCPU-minutes."]}}